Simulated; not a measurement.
{"formula": "CsH", "space_group": "Fm-3m", "property": "Seebeck coefficient against doping and temperature", "of": {"carriers": "holes"}, "method": {"name": "Boltzmann equation at a constant relaxation time, on HSE06's bands with spin–orbit coupling, as our own script fitted them to its levels and r²SCAN's", "program": "The DFT code and BoltzTraP2 26.3.1", "known_error": "In our only tests with gaps over 1 eV in r²SCAN, on three oxides and TiCoSb, whose gaps reach 2.2 eV, it fell short of all 14 measured coefficients, typically by a third."}, "notes": ["BoltzTraP2 interpolated the bands from 78 k-points that symmetry leaves distinct, and misses further points near the edges by about 1 meV.", "Each mass is that of one parabolic band with as many holes and the same conductivity or Seebeck coefficient.", "While one sign of carrier conducts, the coefficient depends on how the relaxation time changes with energy, and not on its length. The second set of values has scattering in proportion to the density of states, which in doped crystals missed measurements by more, nearly always falling short, and sometimes had the wrong sign.", "Doping only moves the Fermi level in the static crystal's bands, which is crude at 10²¹ per cm³. Phonon drag and polarons are left out, and whether the crystal can be so doped or so heated isn't calculated.", "The remaining notes are on the crystal's structure and ground state.", "A real form can lie above another if it is made at high pressure or temperature. DFT can also misrank two forms, as r²SCAN puts rutile above anatase, and hcp Co above bcc.", "The gap in r²SCAN+rVV10 is typically 20 to 30% too narrow, by our tests."], "caution": "Some of these results are doubtful; see the notes after them.", "values": {"net_doping_per_cm3": [1e+18, 1e+19, 1e+20, 1e+21], "seebeck_coefficient_microvolt_per_K": {"300 K": [568, 371, 184, 57], "600 K": [663, 465, 271, 109], "900 K": [721, 523, 327, 151]}, "seebeck_coefficient_with_scattering_by_density_of_states_microvolt_per_K": {"300 K": [514, 318, 138, 26], "600 K": [604, 406, 214, 57], "900 K": [656, 458, 263, 88]}, "conductivity_over_relaxation_time_1e18_per_ohm_m_s": {"300 K": [0.038, 0.38, 3.7, 32], "600 K": [0.035, 0.35, 3.4, 30], "900 K": [0.032, 0.32, 3.1, 28]}, "fermi_level_below_the_valence_band_top_eV": {"300 K": [-0.11, -0.05, 0.03, 0.18], "600 K": [-0.27, -0.15, -0.02, 0.16], "900 K": [-0.46, -0.28, -0.1, 0.13]}, "conductivity_mass_in_electron_masses": {"300 K": [0.74, 0.74, 0.75, 0.88], "600 K": [0.8, 0.81, 0.82, 0.93], "900 K": [0.89, 0.89, 0.9, 1.0]}, "seebeck_mass_in_electron_masses": {"300 K": [1.8, 1.8, 1.8, 1.9], "600 K": [1.9, 1.9, 1.9, 2.0], "900 K": [1.9, 1.9, 2.0, 2.1]}, "highest_power_factor_over_relaxation_time_1e10_W_per_m_K2_s": {"300 K": 14, "600 K": 37, "900 K": 64}, "doping_at_that_power_factor_per_cm3": {"300 K": 2e+20, "600 K": 6e+20, "900 K": 1e+21}, "seebeck_coefficient_at_that_power_factor_microvolt_per_K": {"300 K": 136, "600 K": 135, "900 K": 151}, "gap_of_these_bands_eV": 3.21}, "structure": {"cell": {"a": 6.288}, "sites": [["Cs", "4a", 0, 0, 0], ["H", "4b", 0.5, 0.5, 0.5]], "relaxed_in": "r²SCAN+rVV10", "starting_structure": "a measured one from the Crystallography Open Database"}, "ground_state": {"method": "r²SCAN+rVV10", "program": "dft", "energy_above_hull_meV_per_atom": 6, "magnetic_order": "none"}, "notes_on_the_results": {"notes": ["The bands are r²SCAN's, corrected by a fit to HSE06's own levels at 58 k-points. Near the edges the fit misses a point that is left out of it by about 1 meV, on average.", "The bands have a gap of 3.21 eV, against a gap of 2.63 eV in r²SCAN with spin–orbit coupling.", "Within 0.3 eV of their top, the valence bands have maxima at L (4 valleys). Valleys with a barrier of under 15 meV between them count as one.", "The highest power factor is sought among the dopings of 10¹⁷ to 10²¹ per cm³ that give the coefficient the carriers' own sign, and leave the Fermi level within 0.5 eV of the gap. At 900 K it is still rising at one of those limits.", "The remaining notes are on the crystal's structure and ground state.", "The crystal lies 6 meV per atom above another structure of this formula, one from the Materials Project in space group Pm-3m."]}, "run_times": {"this_property": ["r²SCAN single point, 2 runs (2 atoms): 3 s (5×5×5 k-mesh) and 6 s (9×9×9 k-mesh) on 4 vCPUs (AMD EPYC).", "r²SCAN single point with band energies, 3 runs (2 atoms, 5×5×5 k-mesh): from 3 s (bands at 12 k-points) to 5 s (bands at 48 k-points) on 4 vCPUs (AMD EPYC), summing to 12 s.", "r²SCAN+SOC single point with band energies, 4 runs (2 atoms, 5×5×5 k-mesh): from 6 s (bands at 45 k-points) to 13 s (bands at 35 k-points) on 4 vCPUs (Intel Xeon), summing to 35 s.", "Gaussian-process model of a hybrid's correction to the bands, 3 runs: 1 s each on 4 vCPUs (AMD EPYC), summing to 3 s.", "HSE06+SOC single point with band energies, 2 runs (2 atoms, 5×5×5 k-mesh, light settings): 9 s (bands at 28 k-points) and 10 s (bands at 20 k-points) on 16 vCPUs (AMD EPYC).", "BoltzTraP2, band interpolation and Boltzmann transport (2 atoms, 2 bands, 78 irreducible k-points): 5 s on 4 vCPUs (AMD EPYC).", "BoltzTraP2, band interpolation and search for valleys (2 atoms, 2 bands, 78 irreducible k-points): 3 s on 4 vCPUs (AMD EPYC).", "Together these used 9.5 vCPU-minutes."]}}